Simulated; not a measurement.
{"formula": "DyOF", "space_group": "R-3m", "property": "point defect", "of": {"defect": "Cl on O's site"}, "method": {"name": "r²SCAN supercell at one k-point, searched from several starting structures in PBEsol, relaxed in VASP, given its energies by single points in our DFT code, corrected for its size, and set against HSE06's band edges", "program": "VASP 6.6.1 for the supercells' structures, with our DFT code for their energies, our DFT code for the band edges and the permittivity, and pydefect 0.10.1 for the correction", "known_error": "Twenty donors' levels were 0.15 eV from measured ones on average, but the seven deeper than 0.1 eV were 0.4 off and the worst 1.4; formation energies were 0.5 eV off for Schottky and Frenkel pairs, nearly all in halides, and a like calculation of neutral oxygen vacancies was 0.8 eV off. All those tests but the oxygen vacancies' had VASP's energies for the supercells, and not our DFT code's. The cells weren't relaxed again in our DFT code, which would usually change the energies only slightly."}, "notes": ["Charges from +1 to −1 were calculated, in a supercell of 66 atoms whose images lie 10.0 Å apart. There, at one mean-value k-point, away from Γ, VASP relaxed ten defect structures with PBEsol, and then, with r²SCAN, the best at each charge that the defect held. A relaxation stops, often at its first step in the second functional, once it is predicted to gain under 4 meV more in the first or 8 meV in the second, and that gain is counted. One that runs out of steps may have up to 50 meV left. The size correction (after Kumagai and Oba) uses a static permittivity of 11.8 to 12.5 by axis.", "Aligned by the mean electrostatic potential, HSE06's valence-band top lies 0.73 eV below r²SCAN's, and its conduction-band bottom 0.37 eV above r²SCAN's, whose gap is 5.56 eV with the supercell's settings. The 4f electrons of Dy are held in the core, so any band edge, level or trapping that they would bring is left out. Unless it is said below, a deep level stays put while those edges move, so its depth changes by that edge's shift.", "The competing phases have Dy only as trivalent, so a real phase with another valence could raise the defect's least cost.", "The remaining notes are on the crystal's structure and ground state.", "Dy is calculated as trivalent, with its 4f electrons held in the core, so their moment and levels are left out. Its PAW file is pslibrary's, regenerated with an added f projector that was set by agreement with VASP.", "The gap in r²SCAN is usually too narrow, but the 4f levels that are left out, above all Pr's and Tb's, can really lie inside a wide gap, and make the real one narrower still."], "caution": "Some of these results are doubtful; see the notes after them.", "structure": {"cell": {"a": 3.789, "c": 18.845}, "sites": [["Dy", "6c", 0, 0, 0.2417], ["O", "6c", 0, 0, 0.1213], ["F", "6c", 0, 0, 0.3696]], "relaxed_in": "r²SCAN", "starting_structure": "a calculated one from the Materials Project"}, "values": {"host_band_gap_eV": 6.66, "stable_charges": null, "transition_levels": [{"charges": "+1/0", "above_valence_band_eV": null, "below_conduction_band_eV": null}, {"charges": "0/-1", "above_valence_band_eV": null, "below_conduction_band_eV": null}], "formation_energy_with_fermi_level_at_valence_band_top_eV": {"+1": -2.65, "0": null, "-1": 8.72}, "formation_energy_with_fermi_level_in_mid_gap_eV": 0.68, "growth_for_these_energies": {"favours_the_defect": "most", "chemical_potentials_from_elements_at_0_K_eV": {"Cl": -3.75, "O": -6.69}, "in_equilibrium_with": ["elemental Dy", "solid Dy₃O₂F₅ (structure by analogy)", "solid DyOCl from the Materials Project"]}, "unpaired_electrons": {"+1": 0, "0": 1, "-1": 0}}, "ground_state": {"method": "r²SCAN", "program": "our DFT code", "energy_above_hull_meV_per_atom": 0, "magnetic_order_without_4f_moments": "none"}, "notes_on_the_results": {"notes": ["The formation energies and levels are from single points in our DFT code with r²SCAN, at the same k-point, on the structures that VASP relaxed: the perfect cell's and the defect's at charges of +1, 0 and −1, and also as the trapped electron distorts it. The elements' energies are our DFT code's too, as the chemical potentials are. The structures, the spins, the orbitals that decide which states count and the relaxation that follows a capture are VASP's. So are r²SCAN's own gap and band edges above. Our DFT code holds the 4f electrons of Dy in the core too, with an f projector that was set by agreement with VASP.", "The charges' crossing (+1/−1) lies 5.69 eV above the valence-band top.", "At a charge of +1, it has 4 Dy at 2.53 to 2.67 Å, 3 F at 2.68 Å and 3 O at 2.88 Å, where O had 4 Dy at 2.26 Å, 3 F at 2.71 Å and 3 O at 2.78 Å. At a charge of −1, it has 4 Dy at 2.55 to 2.72 Å, 3 F at 2.67 to 2.71 Å and 3 O at 2.82 to 2.94 Å, where O had 4 Dy at 2.26 Å, 3 F at 2.71 Å and 3 O at 2.78 Å, and lies 0.3 Å off the site. At a charge of 0 the defect has the localised electron. 28% of its orbital is on one Dy, with 33% in all on four more Dy nearby. The first Dy's 3 bonds to O, of 2.17 to 2.31 Å, change by between −0.01 and +0.01 Å, its 4 bonds to F, of 2.24 to 2.62 Å, lengthen by between 0.01 and 0.21 Å, and its bond to Cl, of 2.53 Å, lengthens by 0.02 Å.", "The following capture's numbers are only for information, and aren't settled, since the energy of one of its two charges isn't. At a charge of 0 the defect can capture a hole from the valence-band top, which frees 5.46 eV. The atoms then move, by 3.0 amu^½ Å in mass-weighted distance, and give 1.17 eV to phonons, so the emission peaks at 4.29 eV. Of that relaxation, 0.33 eV is the correction for the cell's size, mostly for the ions' polarisation beyond it. The motion and its forces are only those within the cell. By the forces that set off that motion, the phonons' mean energy is 54 meV, and so the Huang–Rhys factor is 22. That makes the band 0.59 eV wide at half its height in the cold, and 0.67 eV at 300 K. The two states' parabolas cross 3.9 eV up, which is the classical barrier to capture without light. Any error in HSE06's gap passes into these energies.", "At a charge of 0 the electron is loosely trapped. In our tests such ones came out up to 1.1 eV deeper than in HSE06, so that charge's energy and levels aren't settled.", "These numbers aren't settled, and are only for information. The charges that came out stable are +1, 0 and −1. With the Fermi level at the valence-band top, the formation energy came out at 2.80 eV at a charge of 0. A localised carrier's energy is from an orbital of the distorted cell without it, and moves with its band edge from r²SCAN to HSE06. Counted from the valence-band top, the runs put the level (+1/0) at 5.46 eV and the level (0/−1) at 5.92 eV.", "Cl₂, F₂ and O₂ are taken as no richer than at 1000 K and 1 bar, and all else is at 0 K. With the Fermi level less than 2.65 eV above the valence-band top its energy is below zero, so it would form until it had pushed the Fermi level back.", "Only the nearest neighbours are listed, so longer bonds may be left out. HSE06 often makes so wide a gap too narrow, by a few tenths of an eV or, in the widest, by over 2 eV, so levels may lie further from one edge or both than is given, and one just inside the true gap may be missed. The edges' error also passes into the formation energies of charged states, and of those with a shallow or localised carrier."]}, "run_times": {"this_property": ["Our DFT code, r²SCAN single point (6 atoms, 108 k-points): 5 s on 4 vCPUs (Intel Xeon).", "Our DFT code, HSE06 single point with band energies (6 atoms, 64 k-points, bands at 2 k-points): 18 s on 16 vCPUs (AMD EPYC).", "Our DFT code, r²SCAN single point with band energies (6 atoms, 256 k-points, bands at 4 k-points): 9 s on 4 vCPUs (AMD EPYC).", "Our DFT code, r²SCAN DFPT Γ-point phonons, permittivity and Born charges with their ground state (6 atoms, 108 k-points): 36 s on 4 vCPUs (AMD EPYC 9R45).", "pydefect, finite-size charge corrections, 17 runs: 2 to 3 s each on 4 vCPUs, summing to 38 s.", "Our DFT code, r²SCAN single point, 5 runs (66 atoms, 1 k-point): from 10 s to 20 s (spin-polarised) on 16 vCPUs (Intel Xeon), summing to 68 s.", "Our DFT code, r²SCAN single point with band energies (6 atoms, 256 k-points, bands at 21 k-points): 6 s on 16 vCPUs (Intel Xeon).", "Its runs, timed or not, include those on the perfect crystal, and any on an element, but not those behind its hull of competing phases."]}}